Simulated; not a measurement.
{"formula": "CdTe", "space_group": "F-43m", "property": "relaxed structure and ground state", "method": {"name": "vdW-DF2", "program": "VASP 6.6.1", "in_general": "The crystal is relaxed with density functional theory in VASP, a plane-wave PAW code, using vdW-DF2, a nonlocal van der Waals functional, with spin. DFT starts from a learned potential's guess (PET-MAD or PET-OMat) where that lies near the starting structure, and from the starting structure too where the guess goes far. A few collinear magnetic orders are tried wherever a moment survives, and the relaxation keeps the starting symmetry unless such an order lowers it. All this is at 0 K, for perfectly ordered crystals, without zero-point energy, spin–orbit coupling or a Hubbard U. VASP gives the energies, forces and stresses, and our own optimiser moves the atoms and the cell, with the stress corrected for the finite cutoff.", "caveats": ["Spin–orbit coupling, which is left out, may narrow or close this gap. In our tests on 257 tellurides, pooled over methods from PBE and r²SCAN to hybrids and G₀W₀, it took 0.2 eV off the gap in the median, and up to 0.6."]}, "structure": {"cell": {"a": 6.803}, "sites": [["Cd", "4a", 0, 0, 0], ["Te", "4c", 0.25, 0.25, 0.25]], "relaxed_in": "vdW-DF2", "starting_structure": "a measured one from the Crystallography Open Database", "before_relaxation": {"space_group": "F-43m", "cell": {"a": 6.48}, "sites": [["Cd", "4a", 0, 0, 0], ["Te", "4c", 0.25, 0.25, 0.25]]}}, "values": {"volume_Å3_per_atom": 39.36, "density_g_per_cm3": 5.06, "formation_energy_eV_per_atom": -0.453, "band_gap_eV": 0.08, "least_direct_gap_eV": 0.08, "magnetic_order": "none"}, "measured": ["Measured at an unlisted temperature: a = 6.480 Å (Wyckoff, Crystal Structures, volume 1, 1963; COD 9008840). The relaxed volume is 15.7% larger."], "notes_on_the_results": {"notes": ["Relaxed CdTe: space group F-43m, 2 atoms in the primitive cell, 39.36 Å³ per atom, 5.06 g/cm³", "Neighbours: Cd has 4 Te at 2.95 Å [CdTe₄ tetrahedron]. Te has 4 Cd at 2.95 Å.", "Formation energy: −0.453 eV per atom, from hcp Cd (space group P6_3/mmc) and trigonal Te (space group P3_121).", "Magnetism: no moments. No lower state came from starting with parallel spins.", "Band gap (vdW-DF2): 0.08 eV, direct, at Γ. Spin–orbit coupling, which is left out, may narrow or close this gap. In our tests on 257 tellurides, pooled over methods from PBE and r²SCAN to hybrids and G₀W₀, it took 0.2 eV off the gap in the median, and up to 0.6."]}, "run_times": {"this_calculation": ["VASP, vdW-DF2 single point, 3 runs (2 atoms, light settings): from 14 s (8×8×8 k-mesh) to 20 s (8×8×8 k-mesh, spin-polarised) on 16 vCPUs, summing to 54 s.", "The learned potential PET-OMat, finite-difference Hessian to precondition DFT's relaxation, 3 runs (2 atoms): 6 to 8 s each on 4 vCPUs (AMD EPYC), summing to 22 s.", "VASP, vdW-DF2 relaxation, 3 runs (2 atoms, 3 steps): from 34 s (5×5×5 k-mesh) to 50 s (11×11×11 k-mesh) on 16 vCPUs, summing to 2.1 min.", "VASP, vdW-DF2 single point with band energies (2 atoms, 8×8×8 k-mesh, bands at 72 k-points): 22 s on 16 vCPUs (AMD EPYC).", "Together these used 56 vCPU-minutes."]}}